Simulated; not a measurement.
{"property": "binding energies and charge levels of a defect pair", "host": "α-Al₂O₃", "formula": "Al2O3", "space_group": "R-3c", "defect": "Ge on a site of Al next to an interstitial O", "symbol": "Ge_Al–O_i", "method": "The defects' values and the gaps are calculated by DFT, and not measured. The main ones are the hybrid HSE06's, with PBE0's and r²SCAN's beside them where those were obtained. The program is the DFT code (and for some runs version 0.2.0), a plane-wave PAW code, at 420 eV, with one mean-value k-point in each supercell. In every functional the cell is held at r²SCAN's lattice, and the host's sites and the distances between them are r²SCAN's. At each charge r²SCAN relaxed many starts in the small cell (sites, bonds made or broken, spins and random moves), and the best of those in the main cell. HSE06 then relaxed the best few at the charges that might be stable, with further starts where a carrier might settle on one atom. PBE0, whose gap is wider, relaxed HSE06's lowest states again. Charged cells have Kumagai and Oba's correction (Phys. Rev. B 89, 195205), by our own code, with the static permittivity. Band edges are the perfect crystal's in the same functional, a hybrid's from a coarse mesh plus r²SCAN's change to a fine one, and they aren't shifted to the measured gap. As a check of the size, r²SCAN's lowest structures were relaxed again in the large cell. There is no spin–orbit coupling, dispersion term or vibrational energy. Each run's spin is collinear and fixed. Open shells with no net spin were tried only on dangling bonds in a covalent crystal, or where some moments had turned over by themselves. Holes on separate anions were mostly tried only with parallel spins, so their net spin is undecided.", "known_error": "Against 60 measured levels of pairs, most of them in Si and none a deep one in an oxide, this method's HSE06 missed by 0.09 eV on average and by at most 0.42, so close levels or spins may be in the wrong order, and 14 of the 60 came out metastable or at or beyond a band's edge. Against 18 measured binding energies HSE06 missed by 0.21 eV on average and by at most 0.74, nearly always binding too strongly. Other functionals' values weren't checked against measurements. Levels in wide-gap oxides and nitrides are probably less sure, since they move with the share of exact exchange. The large cell moved about 95% of r²SCAN's levels and bindings by 0.09 eV or less, though it tends to move a layered host's further. Searching 61 defects again, with three times the random moves, found a lower state in HSE06 for 5 of them, by 0.2 to 0.5 eV, and at 7 of 183 stable charges.", "definitions": "The two parts are nearest neighbours of their kinds of site, and an interstitial lies beside its partner or on an atom beside it. A binding energy is the separate parts' energy less the pair's, so it's positive where they attract. At a fixed charge the parts share it in the cheapest way that their counted states allow, which may leave a hole (h⁺) or an electron (e⁻) to the crystal. At a given Fermi level each has its own stable charge, and electrons come and go at that level. A neutral defect is the lowest of its neutral state and its charged ones with their carriers given to the crystal, at the band's edge or self-trapped. Each charge has the lowest sites, shape and spin that were found for it, so a level may join states on unlike sites. Levels are thermodynamic. Stable charges, structures and unlabelled values are HSE06's. A level at or just beyond an edge is of a localised state, and may lie inside the real gap, above all where HSE06's is too narrow. Another functional's values are for the same charges, from its own valence band, and may lie outside its own gap. They're left out where no such state was obtained in it, or its lowest isn't counted. A state isn't counted if a carrier has over 30% of its weight spread on the far half of the atoms, so shallow, hydrogen-like levels are missing, and such a donor or acceptor shows as charged across the gap. Nor is one in which the host breaks down at an extreme charge, by joining its anions with more holes than the parts bring or by further atoms leaving their sites, though most that have a milder charge's shape do count, as do most pairs with v_O at +2. Such states weren't searched in full. A state's energy is its cell's less the perfect cell's, with its electrons exchanged at the valence band's top and no reservoir for its atoms. Its nearest atoms are in Å from its middle. An atom's moment is the spin in its share of the cell, which can be a neighbour's dangling bond's. A small v is a vacancy.", "notes_with_values_in_HSE06_unless_they_name_another_method": ["Some of these results are doubtful; see the notes after them."], "band_gap_eV": {"HSE06": 8.11, "PBE0": 8.86, "r2SCAN": 7.14}, "binding_energies": {"at_fixed_charge": [{"reaction": "Ge_Al(+1) + O_i(+1) → Ge_Al–O_i(+2)", "binding_eV": {"HSE06": -0.37, "PBE0": -0.36, "r2SCAN": -0.35, "r2SCAN_in_the_large_cell": -0.33}}, {"reaction": "Ge_Al(+1) + O_i(0) → Ge_Al–O_i(+1)", "binding_eV": {"HSE06": -0.15, "PBE0": -0.15, "r2SCAN": -0.14, "r2SCAN_in_the_large_cell": -0.13}}, {"reaction": "Ge_Al(+1) + O_i(-2) → Ge_Al–O_i(-1)", "binding_eV": {"HSE06": 0.92, "PBE0": 0.92, "r2SCAN": 0.97, "r2SCAN_in_the_large_cell": 0.99}}, {"reaction": "Ge_Al(-1) + O_i(-2) → Ge_Al–O_i(-3)", "binding_eV": {"HSE06": 0.08, "PBE0": 0.07, "r2SCAN": 0.08, "r2SCAN_in_the_large_cell": 0.12}}], "by_fermi_level_in_HSE06": [{"fermi_level": "the valence band's top", "reaction": "Ge_Al(+1) + O_i(+2) + e⁻ → Ge_Al–O_i(+2)", "binding_eV": {"HSE06": -0.46}}, {"fermi_level": "mid-gap", "reaction": "Ge_Al(+1) + O_i(0) + 2 e⁻ → Ge_Al–O_i(-1)", "binding_eV": {"HSE06": 0.5}}, {"fermi_level": "the conduction band's bottom", "reaction": "Ge_Al(-3) + O_i(-2) → Ge_Al–O_i(-3) + 2 e⁻", "binding_eV": {"HSE06": -0.55}}], "between_neutral_defects_in_HSE06": {"binding_eV": {"HSE06": 1.69}, "with_their_carriers_in_the_crystal": []}}, "stable_charges_in_HSE06": [2, 1, -1, -3], "charge_transition_levels": [{"transition": "(+2/+1)", "above_valence_band_eV": {"HSE06": 1.01, "PBE0": 1.39, "r2SCAN": 0.34, "r2SCAN_in_the_large_cell": 0.35}, "below_conduction_band_in_HSE06_eV": 7.1}, {"transition": "(+1/-1)", "above_valence_band_eV": {"HSE06": 3.73, "PBE0": 4.11, "r2SCAN": 2.88, "r2SCAN_in_the_large_cell": 2.88}, "below_conduction_band_in_HSE06_eV": 4.38}, {"transition": "(-1/-3)", "above_valence_band_eV": {"HSE06": 6.02, "PBE0": 6.41, "r2SCAN": 5.26, "r2SCAN_in_the_large_cell": 5.24}, "below_conduction_band_in_HSE06_eV": 2.08}], "levels_of_metastable_charges_between": [{"transition": "(+1/0)", "above_valence_band_eV": {"HSE06": 4.1, "r2SCAN": 3.14}, "below_conduction_band_in_HSE06_eV": 4.0}, {"transition": "(0/-1)", "above_valence_band_eV": {"HSE06": 3.35, "r2SCAN": 2.63}, "below_conduction_band_in_HSE06_eV": 4.75}, {"transition": "(-1/-2)", "above_valence_band_eV": {"HSE06": 6.04, "PBE0": 6.42, "r2SCAN": 5.22, "r2SCAN_in_the_large_cell": 5.2}, "below_conduction_band_in_HSE06_eV": 2.07}, {"transition": "(-2/-3)", "above_valence_band_eV": {"HSE06": 6.01, "PBE0": 6.39, "r2SCAN": 5.31, "r2SCAN_in_the_large_cell": 5.29}, "below_conduction_band_in_HSE06_eV": 2.1}], "parts_alone": {"Ge_Al": {"stable_charges_in_HSE06": [1, -1, -3], "charge_transition_levels": [{"transition": "(+1/-1)", "above_valence_band_eV": {"HSE06": 5.6, "PBE0": 5.98, "r2SCAN": 4.81, "r2SCAN_in_the_large_cell": 4.81}, "below_conduction_band_in_HSE06_eV": 2.51}, {"transition": "(-1/-3)", "above_valence_band_eV": {"HSE06": 7.79, "PBE0": 8.18, "r2SCAN": 7.04, "r2SCAN_in_the_large_cell": 7.02}, "below_conduction_band_in_HSE06_eV": 0.31}], "levels_of_metastable_charges_between": [{"transition": "(+1/0)", "above_valence_band_eV": {"HSE06": 5.94, "PBE0": 6.32, "r2SCAN": 5.1, "r2SCAN_in_the_large_cell": 5.09}, "below_conduction_band_in_HSE06_eV": 2.17}, {"transition": "(0/-1)", "above_valence_band_eV": {"HSE06": 5.26, "PBE0": 5.64, "r2SCAN": 4.53, "r2SCAN_in_the_large_cell": 4.52}, "below_conduction_band_in_HSE06_eV": 2.84}, {"transition": "(-1/-2)", "above_valence_band_eV": {"HSE06": 7.81, "PBE0": 8.19, "r2SCAN": 6.99, "r2SCAN_in_the_large_cell": 6.98}, "below_conduction_band_in_HSE06_eV": 0.3}, {"transition": "(-2/-3)", "above_valence_band_eV": {"HSE06": 7.78, "PBE0": 8.16, "r2SCAN": 7.09, "r2SCAN_in_the_large_cell": 7.06}, "below_conduction_band_in_HSE06_eV": 0.33}]}, "O_i": {"stable_charges_in_HSE06": [2, 1, 0, -2], "charge_transition_levels": [{"transition": "(+2/+1)", "above_valence_band_eV": {"HSE06": 0.1, "PBE0": 0.47, "r2SCAN": -0.36, "r2SCAN_in_the_large_cell": -0.35}, "below_conduction_band_in_HSE06_eV": 8.01}, {"transition": "(+1/0)", "above_valence_band_eV": {"HSE06": 1.23, "PBE0": 1.6, "r2SCAN": 0.55, "r2SCAN_in_the_large_cell": 0.56}, "below_conduction_band_in_HSE06_eV": 6.88}, {"transition": "(0/-2)", "above_valence_band_eV": {"HSE06": 4.26, "PBE0": 4.64, "r2SCAN": 3.44, "r2SCAN_in_the_large_cell": 3.44}, "below_conduction_band_in_HSE06_eV": 3.84}], "levels_of_metastable_charges_between": [{"transition": "(0/-1)", "above_valence_band_eV": {"HSE06": 4.68, "PBE0": 5.07, "r2SCAN": 3.72, "r2SCAN_in_the_large_cell": 3.72}, "below_conduction_band_in_HSE06_eV": 3.42}, {"transition": "(-1/-2)", "above_valence_band_eV": {"HSE06": 3.84, "PBE0": 4.22, "r2SCAN": 3.16, "r2SCAN_in_the_large_cell": 3.16}, "below_conduction_band_in_HSE06_eV": 4.27}]}}, "states": [{"method": "HSE06", "charge": 3, "stable_for_fermi_levels_eV": null, "net_spin_μB": 0, "structure": "One O lies between the sites, with 2 O at 1.43 to 1.45 Å and 1 Al at 1.79 Å. One Ge lies on a 6-fold site of Al, with 6 O at 1.86 to 1.94 Å. Those two atoms are 2.64 Å apart.", "energy_eV": {"HSE06": -4318.275}, "of_which_Kumagai_Oba_correction_eV": 1.856}, {"method": "HSE06", "charge": 2, "stable_for_fermi_levels_eV": [0.0, 1.01], "net_spin_μB": 1, "structure": "One O lies between the sites, with 1 O at 1.32 Å and 1 Al at 1.76 Å. One Ge lies on a 6-fold site of Al, with 6 O at 1.85 to 1.95 Å. Those two atoms are 2.76 Å apart. Of the host's other atoms, these have drawn apart: Al–O from 1.86 to 2.53 Å. Its largest moments, in μB, are 0.56 on O, 0.20 on O and 0.13 on O.", "energy_eV": {"HSE06": -4318.57}, "of_which_Kumagai_Oba_correction_eV": 0.923, "nearest_atoms": ["O -0.17 0.30 -1.33", "Ge 0.17 -0.30 1.33", "O -0.79 1.41 -1.69", "Al 0.37 -0.58 -2.76", "O 0.92 -1.75 0.46", "O 1.07 1.10 0.50", "O -1.52 -0.21 0.55", "O -0.52 -1.57 2.63", "O 1.64 -0.29 2.62", "O -0.55 0.94 2.65", "O -0.71 -1.79 -1.76", "O 1.95 -0.48 -1.75", "Al -2.40 1.11 -0.74", "Al 0.18 2.59 -0.29"], "next_state_found": {"method": "HSE06", "higher_by_eV": {"HSE06": 0.04}, "net_spin_μB": 1, "structure": "One O lies between the sites, with 1 O at 1.32 Å and 1 Al at 1.76 Å. One Ge lies on a 6-fold site of Al, with 6 O at 1.84 to 1.98 Å. Those two atoms are 2.88 Å apart. Of the host's other atoms, these have drawn apart: O–Al from 1.86 to 2.53 Å. Its largest moments, in μB, are 0.56 on O, 0.18 on O and 0.14 on O."}}, {"method": "HSE06", "charge": 1, "stable_for_fermi_levels_eV": [1.01, 3.73], "net_spin_μB": 0, "structure": "One Ge lies on a 6-fold site of Al, with 6 O at 1.80 to 2.00 Å. One O lies 0.74 Å from a 4-fold site of O, with 1 O at 1.42 Å and 2 Al at 1.86 to 1.94 Å. Those two atoms are 2.55 Å apart.", "energy_eV": {"HSE06": -4317.565}, "of_which_Kumagai_Oba_correction_eV": 0.302, "nearest_atoms": ["O -0.82 0.31 0.93", "Ge 0.82 -0.31 -0.93", "O -0.81 -0.77 0.01", "O 2.43 -0.17 -1.72", "O -0.14 1.10 -1.65", "Al -1.70 1.27 -0.39", "O 0.08 -1.77 -1.80", "O 1.48 -1.51 0.43", "Al 0.78 -0.19 1.91", "O 1.48 0.98 0.45", "O 0.07 1.30 2.73", "Al -1.68 -1.76 1.34", "O -0.88 2.71 0.45", "O -2.39 -0.40 2.68"], "next_state_found": {"method": "HSE06", "higher_by_eV": {"HSE06": 0.08}, "net_spin_μB": 0, "structure": "One Ge lies on a 6-fold site of Al, with 6 O at 1.78 to 2.00 Å. One O lies 0.83 Å from a 4-fold site of O, with 1 O at 1.38 Å and 2 Al at 1.75 to 1.90 Å. Those two atoms are 2.63 Å apart. Of the host's other atoms, these have drawn apart: Al–O from 1.86 to 2.61 Å."}}, {"method": "HSE06", "charge": 0, "stable_for_fermi_levels_eV": null, "net_spin_μB": 1, "structure": "One Ge lies on a 6-fold site of Al, with 6 O at 1.83 to 2.03 Å. One O lies 0.95 Å from a 4-fold site of O, with 1 Ge at 1.83 Å, 3 O at 1.85 to 2.32 Å and 2 Al at 1.90 to 2.02 Å. Those two atoms are 1.83 Å apart. Its largest moments, in μB, are 0.51 on O and 0.43 on O.", "energy_eV": {"HSE06": -4313.461}, "of_which_Kumagai_Oba_correction_eV": 0}, {"method": "HSE06", "charge": -1, "stable_for_fermi_levels_eV": [3.73, 6.02], "net_spin_μB": 0, "structure": "One O lies between the sites, with 1 Ge at 1.85 Å, 3 Al at 1.89 to 2.01 Å and 4 O at 2.15 to 2.43 Å. One O lies between the sites, with 1 Ge at 1.86 Å, 3 Al at 1.87 to 2.13 Å and 4 O at 2.15 to 2.40 Å. One Ge lies on a 6-fold site of Al, with 7 O at 1.85 to 2.27 Å. A 4-fold site of O is empty, 1.16 Å from the O, 1.08 Å from the O and 1.65 Å from the Ge.", "energy_eV": {"HSE06": -4310.107}, "of_which_Kumagai_Oba_correction_eV": 0.0, "nearest_atoms": ["O 0.04 -0.23 -1.11", "O 0.08 0.83 0.75", "Ge -0.48 -0.93 0.52", "Al -0.50 1.62 -0.88", "O -2.23 -0.95 -0.11", "Al 1.83 0.43 1.26", "O 0.21 -2.57 -0.14", "Al 1.82 0.25 -1.58", "Al -0.48 -0.94 -2.93", "O 0.89 -1.06 2.00", "Al -0.49 1.61 2.66", "O 1.32 -1.29 -2.52", "O 1.29 1.94 2.19", "O -1.29 -2.33 2.02", "O -1.53 0.53 -2.54", "O -1.52 0.14 2.22", "O 0.89 1.70 -2.31", "O 2.48 -0.92 -0.17", "O 2.49 1.58 -0.14", "O 0.20 3.22 -0.15"], "next_state_found": {"method": "HSE06", "higher_by_eV": {"HSE06": 0.14}, "net_spin_μB": 0, "structure": "One O lies between the sites, with 4 Al at 1.86 to 1.92 Å and 4 O at 2.15 to 2.42 Å. One O lies between the sites, with 4 Al at 1.86 to 1.95 Å and 4 O at 2.15 to 2.42 Å. One Ge lies on a 6-fold site of Al, with 6 O at 1.78 to 2.06 Å. A 4-fold site of O is empty, 1.12 Å from the O, 1.10 Å from the O and 4.79 Å from the Ge."}}, {"method": "HSE06", "charge": -2, "stable_for_fermi_levels_eV": null, "net_spin_μB": 1, "structure": "One O lies between the sites, with 4 Al at 1.87 to 1.97 Å and 3 O at 2.12 to 2.28 Å. One O lies between the sites, with 1 Ge at 1.87 Å, 3 Al at 1.89 to 1.95 Å and 4 O at 2.12 to 2.45 Å. One Ge lies 0.48 Å from a 6-fold site of Al, with 5 O at 1.87 to 2.33 Å. A 4-fold site of O is empty, 1.10 Å from the O, 1.10 Å from the O and 2.96 Å from the Ge. Its largest moments, in μB, are 0.44 on Ge, 0.11 on O and 0.10 on O.", "energy_eV": {"HSE06": -4304.071}, "of_which_Kumagai_Oba_correction_eV": 0.295}, {"method": "HSE06", "charge": -3, "stable_for_fermi_levels_eV": [6.02, 8.11], "net_spin_μB": 0, "structure": "One O lies between the sites, with 4 Al at 1.88 to 1.92 Å and 4 O at 2.12 to 2.44 Å. One O lies between the sites, with 3 Al at 1.84 to 1.92 Å, 1 Ge at 1.97 Å and 3 O at 2.12 to 2.36 Å. One Ge lies 0.46 Å from a 6-fold site of Al, with 7 O at 1.97 to 2.55 Å. A 4-fold site of O is empty, 1.16 Å from the O, 1.03 Å from the O and 2.99 Å from the Ge.", "energy_eV": {"HSE06": -4298.062}, "of_which_Kumagai_Oba_correction_eV": 0.931, "nearest_atoms": ["O 0.01 -0.87 -1.58", "O 0.15 0.22 0.24", "Ge -0.49 0.96 1.95", "Al -0.55 -1.57 0.07", "Al -0.51 0.97 -1.33", "Al 1.84 -0.27 0.78", "Al 1.79 -0.38 -2.02", "Al -0.48 -1.55 -3.29", "O -1.54 -0.75 1.57", "O 1.53 1.27 1.68", "O -1.66 2.68 1.46", "O 1.30 -1.93 -2.96", "O -1.57 -0.10 -3.01", "O 0.17 -0.34 3.84", "O 0.87 1.08 -2.77", "O 0.89 -1.70 1.56", "O 2.48 -1.56 -0.62", "O 2.51 0.93 -0.64", "O 0.17 2.60 -0.60", "O -2.16 1.10 3.87", "O 0.17 -3.22 -0.61", "O 0.26 2.41 3.90", "O -2.30 -1.58 -0.66"], "next_state_found": {"method": "HSE06", "higher_by_eV": {"HSE06": 0.15}, "net_spin_μB": 0, "structure": "One O lies between the sites, with 3 Al at 1.84 to 1.94 Å, 1 Ge at 1.91 Å and 4 O at 2.18 to 2.33 Å. One O lies between the sites, with 3 Al at 1.85 to 1.93 Å, 1 Ge at 2.03 Å and 3 O at 2.16 to 2.41 Å. One Ge lies 0.30 Å from a 6-fold site of Al, with 6 O at 1.91 to 2.44 Å. A 4-fold site of O is empty, 1.18 Å from the O, 1.13 Å from the O and 1.64 Å from the Ge."}}, {"method": "HSE06", "charge": -4, "stable_for_fermi_levels_eV": null, "net_spin_μB": 1, "structure": "One O lies between the sites, with 4 Al at 1.83 to 1.93 Å and 3 O at 2.18 to 2.29 Å. One Ge lies 0.68 Å from a 6-fold site of Al, with 3 O at 2.01 to 2.09 Å. One O lies between the sites, with 4 Al at 1.84 to 1.99 Å and 3 O at 2.18 to 2.31 Å. A 4-fold site of O is empty, 1.11 Å from the O, 3.08 Å from the Ge and 1.13 Å from the O. Its largest moments, in μB, are 0.55 on Ge.", "energy_eV": {"HSE06": -4289.42}, "of_which_Kumagai_Oba_correction_eV": 1.79}, {"method": "HSE06", "charge": -5, "stable_for_fermi_levels_eV": null, "net_spin_μB": 0, "structure": "One O lies between the sites, with 4 Al at 1.78 to 2.00 Å and 3 O at 2.20 to 2.30 Å. One O lies between the sites, with 3 Al at 1.81 to 1.84 Å, 3 O at 2.23 to 2.29 Å and 1 Ge at 2.27 Å. One Ge lies 0.47 Å from a 6-fold site of Al, with 6 O at 2.10 to 2.72 Å and 2 Al at 2.38 to 2.70 Å. A 4-fold site of O is empty, 1.03 Å from the O, 1.35 Å from the O and 2.26 Å from the Ge. Of the host's other atoms, these have drawn apart: Al–O from 1.97 to 2.61 Å, O–Al from 1.97 to 2.86 Å, Al–O from 1.97 to 2.83 Å and Al–O from 1.97 to 2.85 Å.", "energy_eV": {"HSE06": -4281.338}, "of_which_Kumagai_Oba_correction_eV": 2.978}], "search": {"charges_tried": [-5, -4, -3, -2, -1, 0, 1, 2, 3], "r2SCAN_relaxations_in_the_small_cell": 584, "r2SCAN_relaxations_in_the_main_cell": 76, "HSE06_relaxations": 50}, "host_crystal": {"lattice": "relaxed in r²SCAN", "primitive_cell_Å": ["-4.7587 0.0000 0.0000", "2.3794 -4.1212 0.0000", "-2.3794 1.3737 4.3315"], "atoms_Å": ["Al -4.7587 0.0000 1.9243", "Al 0.0000 -2.7474 2.4072", "Al -2.3794 -1.3737 0.2415", "Al -2.3794 -1.3737 4.0901", "O -3.3008 0.0000 3.2487", "O -1.4579 -2.7474 1.0829", "O -3.1083 -2.8586 3.2487", "O -1.6504 0.1112 1.0829", "O -0.7289 -1.2626 3.2487", "O -4.0298 -1.4849 1.0829"], "static_permittivity_in_r2SCAN_xx_yy_zz": [9.3, 9.3, 11.3], "supercells": {"small": {"atoms": 80, "nearest_image_Å": 9.5}, "main": {"atoms": 190, "nearest_image_Å": 12.7, "matrix": [[-2, -3, -1], [0, 2, -1], [3, 0, -1]], "k_point": [0.23, -0.23, -0.25]}, "large": {"atoms": 380, "nearest_image_Å": 16.1}}}, "notes_on_the_results": {"notes_with_values_in_HSE06_unless_they_name_another_method": ["Ge_Al(-3) has more electrons than such parts usually hold, near the conduction band, so some may be the host's own.", "O_i(+2) has another spin within 0.1 eV, so its spin is undecided.", "O_i(+2) has a state in which atoms of the host have joined or left their sites to take the further holes, which isn't counted. It would lie under the less positive charges for a Fermi level below 0.34 eV. The state that is given lies 0.24 eV above it."]}, "run_times": ["search of many r²SCAN relaxations, four at a time, in the small cell, 14 runs (80 to 81 atoms): 613 to 1,348 s each on 16 vCPUs (AMD EPYC, Intel Xeon).", "r²SCAN relaxation, in the main cell, 77 runs: 32 to 234 s each on 8 vCPUs (AMD EPYC, Intel Xeon).", "HSE06 band edges, in the primitive cell (10 atoms): 9 s on 32 vCPUs (AMD EPYC).", "r²SCAN band edges, in the primitive cell, 2 runs (10 atoms): 8 to 29 s each on 32 vCPUs (AMD EPYC).", "HSE06 relaxation, in the main cell, 51 runs: 5 to 429 s each on one H100.", "r²SCAN relaxation, in the large cell: 32 s on 32 vCPUs (AMD EPYC).", "r²SCAN relaxation, in the large cell, 5 runs: 6 to 9 s each on one H100.", "PBE0 relaxation, in the main cell, 6 runs: 5 to 10 s each on one H100.", "PBE0 band edges, in the primitive cell (10 atoms): 10 s on 32 vCPUs (AMD EPYC)."]}